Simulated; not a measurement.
{"title": "Br₂ breaking the Si–Si dimer bond of (*Si)₂(*SiCl)SiCl, on Si(100)-(2×1), with one Cl on each dimer atom", "sort": "cleavage of a dimer bond", "process": "chemical etching, by neutral molecules or atoms in a vacuum, with no ions, light or solvent", "equation": "(*Si)₂(*SiCl)SiCl + Br₂(g) → (*Si)₂SiBrCl + *SiBrCl", "notation": "A star marks an atom that is bound to the rest of the solid, a dot a dangling bond, and (g) one molecule or atom in the gas.", "surface": "Si(100)-(2×1), with one Cl on each dimer atom.", "molecules": ["Br₂, bromine"], "series": [{"series": "A molecule breaks one of a surface atom's bonds (the proton's relay: none; the surface: Si(100)-(2×1), with one Cl on each dimer atom; the site: 1; the bond: to *SiCl (a dimer bond); the atom's end groups: Cl; the atom's bonds to the solid: 3)", "what_changes": "the etchant", "here": "Br₂"}, {"series": "A molecule breaks one of a surface atom's bonds (the etchant: Br₂; the proton's relay: none; the atom's end groups: Cl; the atom's bonds to the solid: 3; the kind of bond: one to the solid)", "what_changes": "the surface and its site", "here": "Si(100)-(2×1), with one Cl on each dimer atom; site 1; (*Si)₂(*SiCl)SiCl; bond to *SiCl (a dimer bond)"}, {"series": "A molecule breaks one of a surface atom's bonds (the etchant: Br₂; the proton's relay: none; the surface: Si(100)-(2×1), with one Cl on each dimer atom; the site: 1; the atom's end groups at first: Cl; the kind of bond: one to the solid; the earlier steps' gas: Cl₂)", "what_changes": "the number of earlier steps on that atom", "here": "0, (*Si)₂(*SiCl)SiCl, bond to *SiCl (a dimer bond)"}], "method": {"slab": "The slab was cut from the bulk crystal, with 7 atomic layers and an H-capped back. The lowest 2 layers and their H are held. For this record DFT relaxed all but the 32 held atoms of the slab's 80 (Si₅₆H₁₆Cl₈), in a periodic cell of 10.87 by 10.87 Å at 90° (1.18 nm²) that is 27.5 Å high. The cell's sides and the held atoms' places were set beforehand, with our DFT code, another plane-wave PAW code.", "dft": "Plane-wave PAW DFT in VASP 6.6.1, with a cutoff of 500 eV, a 2×2 mesh of k-points shifted from Γ by 0.5 and 0.5 of a step, Gaussian smearing of 0.01 eV and a dipole correction. Each gas is one molecule in a box, at the same cutoff. The PAW datasets are VASP's Br_GW, Cl_h, H_GW and Si, whose projectors are applied in real space on slabs. Structures were converged on r²SCAN+rVV10's own forces, to 0.03 eV/Å unless a doubt says otherwise, by our optimiser, in which a learned potential only chooses the next point. Each energy is then a single point from a fresh start, with its total moment held at a whole number. Where a closed shell on a slab had orbitals that polarise easily, or a narrow gap, a start with opposed moments was tried too, and a triplet if that won, if the gap was narrow or, in r²SCAN+rVV10, if one atom had filled and empty levels close together. A molecule with a small gap was tried at other total moments. Other methods began from r²SCAN+rVV10's moments, and on a slab kept an open shell's total. The lowest state is given, and that search can miss a lower one. The values in HSE06-D3(BJ), rev-vdW-DF2 and RPBE are such single points on r²SCAN+rVV10's structures, and not those methods' own minima or saddles. RPBE has no dispersion term, so can put a state that dispersion binds, as it does a large adsorbed molecule, far too high. Short launches in RPBE start each run, seed its spins, and print the charges of r²SCAN+rVV10's orbitals, which they then hold still. Their energies and forces, of which VASP can warn, aren't used. HSE06's exact exchange is on VASP's coarser grid (PRECFOCK = Fast), which by an estimate puts about 1% of such cases off by 0.02 to 0.05 eV, or over 10% of a small value.", "search": "Paths were searched with the potential PET-MAD (PET-MAD-S 1.6, learned from r²SCAN without spin), with D3(BJ) added. From 1 choice of reacting atoms it relaxed 96 poses with the bonds half made, tried to climb from 4 of them to saddles, and drove the bonds from 10 other starts, and found 10 paths, repeats included. 4 of the lowest paths were then tried in DFT. The record gives one that runs downhill from the gas if there is one, and otherwise the lowest, preferring those without side reactions. Each saddle has a negative curvature in DFT, and was followed down on both sides. A lower path, or another reaction altogether, may exist. Any barrier between the gas and the path's start wasn't searched for in DFT. Beside those counts, a second search from 22 new starts, with another learned potential, offered DFT two further paths. The path that is given came from it. Paths that begin after some other reaction were refused. That was so for 3 of the first search's tries, so another reaction may come first. The lowest product was also sought by a second search, from new starts.", "clusters": "A value “on a cluster” is the slab's in HSE06-D3(BJ), plus the named method's less HSE06-D3(BJ)'s on H12Br2Cl2Si9, which is cut from each structure around the reacting atoms, with H on its 12 cut bonds. A gas is its own cluster. Those runs are PySCF's, all-electron and scalar-relativistic (X2C), with density fitting and no counterpoise correction. The functionals are in x2c-TZVPPall with added diffuse functions, and the VV10 and rVV10 terms are evaluated on densities that were converged without them. Whatever the cluster leaves out, such as most of a molecule's binding by dispersion, stays the hybrid's. As a test of the cut, the change from r²SCAN+rVV10 to HSE06-D3(BJ) in the barrier differs by 0.00 eV between cluster and slab, or 1% of that value. In six steps of deposition, ωB97M-V's values on a cluster lay a mean 0.07 eV (6%) from its values on the whole slab in our DFT code, mostly binding more, and 0.19 eV (25%) for one adsorption.", "zero_point_terms": "They are harmonic, from the vibrations of 10 atoms at and around the reacting bonds, with all the others held. DFT's are from central differences of 0.03 Å, which soften the turning of an X–H, so that a free H₂'s or HF's reads up to about 200i cm⁻¹. "}, "known_errors": ["Where 17 saddles from the same search were set against experiments, mostly for small molecules on silicon and metals, r²SCAN+rVV10's energy from the gas was off by 0.38 eV on average (70% of their mean size), and too low in 16. Against seven measured activation energies of eliminations from silanes, halodisilanes and germanes in the gas, r²SCAN+rVV10 with zero-point terms was off by 0.18 eV on average (8%), and missed our mark on the changes between like reactions (0.28 eV off, or about 100% of their mean size). On those molecules ωB97M-V (7%) and CCSD(T) (5%) met our marks. The highest step of one atom's removal didn't predict the measured activation energies of eight whole etches of Si and SiO₂, and missed our mark. Three of those, all by halogens or their atoms, had a stage for which no path to a stable product was found, and the other five were off by 0.8 eV on average (about 80%). These checks, and any counts of repeated searches, are from calculations in our DFT code, another code. The quickest 26 of 28 steps that were searched afresh in both codes had the same sort of outcome, though in one a search found only a part of the path. Their r²SCAN+rVV10 barriers and other energies differed by a mean 0.018 eV (under 2%), and by at most 0.05 eV but for two reaction energies (0.13 and 0.28 eV), whose searches probably found different products. The other 2 weren't compared.", "In a random 44 steps with a whole barrier, a harder search from another seed moved that by a mean 0.04 eV (3%), and lowered no highest saddle by over 0.05 eV, but in two it found only a barrier 0.3 or 0.5 eV (5 or 48%) higher. Of eight with a partial or stray path, it lowered one by 1.05 eV (75% of those barriers' mean). Of 11 with no barrier, it gave a saddle in one. ", "Energies are electronic ones, extrapolated to no smearing, with no zero-point, thermal or entropy terms and no spin–orbit coupling. They hold for this slab and coverage, and the slab's size wasn't varied for this case."], "doubts": ["In this step both of the molecule's halves form new bonds. A step in which one atom is taken and the rest escapes as a radical wasn't searched, and may be easier.", "Some of these results are doubtful; see the notes after them."], "reacting_bonds": {"mechanism_searched": "The reacting Si atom gains Br, and the Si atom from which it parts gains Br.", "site_and_mechanism": "directly", "bonds_to_form": ["Si49–Br81", "Si52–Br82"], "bonds_to_break": ["Br81–Br82", "Si49–Si52"]}, "outcome": "Two saddles were found on the path.", "values": [{"quantity": "barrier", "definition": "The energy of saddle 1 less that of the path's start. It's the path's largest rise from a minimum to a later saddle. Each method takes its own largest such value, among the sound states that it calculated, so in RPBE it's from the path's start to saddle 2.", "eV": {"r²SCAN+rVV10": 0.68, "HSE06-D3(BJ)": 0.76, "rev-vdW-DF2": 0.56, "RPBE": 1.42, "ωB97M-V on a cluster": 0.92}, "agreement": "The slab's 3 methods with dispersion span 0.20 eV, or 29% of r²SCAN+rVV10's value.", "zero_point_term_to_add_eV": {"r²SCAN+rVV10": -0.01}}, {"quantity": "saddle's energy from the gas", "definition": "The energy of saddle 1 less that of the reactants apart. It's negative where the saddle lies below the gas's level. Each method takes its own largest such value, among the sound states that it calculated, so in RPBE it's from the reactants apart to saddle 2.", "eV": {"r²SCAN+rVV10": 0.48, "HSE06-D3(BJ)": 0.5, "rev-vdW-DF2": 0.35, "RPBE": 1.55, "ωB97M-V on a cluster": 0.69}, "agreement": "The slab's 3 methods with dispersion agree on the sign, and span 0.15 eV, or 31% of r²SCAN+rVV10's value. RPBE, without dispersion, has the same sign as r²SCAN+rVV10.", "zero_point_term_to_add_eV": {"r²SCAN+rVV10": 0.0}}, {"quantity": "reverse barrier", "definition": "The energy of saddle 1 less that of the path's end. It's the largest such rise on the way back from the path's end. Each method takes its own largest such value, among the sound states that it calculated, so in RPBE it's from the path's end to saddle 2.", "eV": {"r²SCAN+rVV10": 1.1, "HSE06-D3(BJ)": 1.15, "rev-vdW-DF2": 0.97, "RPBE": 0.51, "ωB97M-V on a cluster": 1.37}, "agreement": "The slab's 3 methods with dispersion span 0.18 eV, or 16% of r²SCAN+rVV10's value.", "zero_point_term_to_add_eV": {"r²SCAN+rVV10": -0.02}}, {"quantity": "largest rise", "definition": "Each method's own largest rise from one state to a later one, between the reactants and the products, among the states that it calculated. In r²SCAN+rVV10 it's from the path's start to saddle 1.", "eV": {"r²SCAN+rVV10": 0.68, "HSE06-D3(BJ)": 0.76, "rev-vdW-DF2": 0.56, "RPBE": 1.55, "ωB97M-V on a cluster": 0.92}, "agreement": "The slab's 3 methods with dispersion span 0.20 eV, or 29% of r²SCAN+rVV10's value.", "zero_point_term_to_add_eV": {"r²SCAN+rVV10": -0.01}}, {"quantity": "adsorption energy", "definition": "The energy of the path's start less that of the reactants apart. It's negative where the gas binds, before it reacts. Only places near the reacting sites were searched.", "eV": {"r²SCAN+rVV10": -0.21, "HSE06-D3(BJ)": -0.26, "rev-vdW-DF2": -0.21, "RPBE": 0.13, "ωB97M-V on a cluster": -0.23}, "agreement": "The slab's 3 methods with dispersion agree on the sign, and span 0.05 eV, or 24% of r²SCAN+rVV10's value. RPBE, without dispersion, has the opposite sign to r²SCAN+rVV10.", "zero_point_term_to_add_eV": {"r²SCAN+rVV10": 0.01}}, {"quantity": "reaction energy", "definition": "The energy of the path's end less that of the reactants apart. It's negative where the step releases energy. The product is the minimum in which this path ends, and may not be the lowest.", "eV": {"r²SCAN+rVV10": -0.62, "HSE06-D3(BJ)": -0.65, "rev-vdW-DF2": -0.62, "RPBE": 1.04, "ωB97M-V on a cluster": -0.67}, "agreement": "The slab's 3 methods with dispersion agree on the sign, and span 0.03 eV, or 5% of r²SCAN+rVV10's value. RPBE, without dispersion, has the opposite sign to r²SCAN+rVV10.", "zero_point_term_to_add_eV": {"r²SCAN+rVV10": 0.02}}], "rate_constants": {"about": "log₁₀ of rates in s⁻¹ over one saddle at one site, by harmonic transition-state theory. Each takes its method's energies, and r²SCAN+rVV10's quantum vibrations of the atoms that the zero-point terms cover, with those under 50 cm⁻¹ raised to that. The spread is that of the methods with dispersion. It isn't the whole error, since tunnelling, other paths, anharmonic motion and the other atoms' entropy are left out. None is given where a barrier is too low for the theory, or from a molecule that the method binds by under 3kT. They haven't been checked against measurements, and aren't rates of growth or etching.", "tables": [{"of": "From the gas over saddle 1. It's for a free site and an ideal gas at 1 Torr, and holds while adsorbed molecules mostly desorb again. None is given where they would mostly fill the site. In RPBE another of the path's rises is larger, so there the step can be slower than this.", "rates": [{"celsius": 25, "log10_per_second": {"r²SCAN+rVV10": -6.8, "HSE06-D3(BJ)": -7.2, "rev-vdW-DF2": -4.7, "RPBE": -21.6, "ωB97M-V on a cluster": -10.4}, "spread_in_decades": 5.7}, {"celsius": 250, "log10_per_second": {"r²SCAN+rVV10": -3.0, "HSE06-D3(BJ)": -3.2, "rev-vdW-DF2": -1.8, "RPBE": -11.4, "ωB97M-V on a cluster": -5.1}, "spread_in_decades": 3.3}, {"celsius": 600, "log10_per_second": {"r²SCAN+rVV10": -0.8, "HSE06-D3(BJ)": -1.0, "rev-vdW-DF2": -0.1, "RPBE": -5.9, "ωB97M-V on a cluster": -2.1}, "spread_in_decades": 2.0}]}, {"of": "From the path's start over saddle 1. The molecule can desorb instead, so this doesn't rank gases by how readily they react.", "rates": [{"celsius": 25, "log10_per_second": {"r²SCAN+rVV10": 0.6, "HSE06-D3(BJ)": -0.7, "rev-vdW-DF2": 2.7, "RPBE": null, "ωB97M-V on a cluster": -3.4}, "spread_in_decades": 6.1}, {"celsius": 250, "log10_per_second": {"r²SCAN+rVV10": 5.5, "HSE06-D3(BJ)": 4.8, "rev-vdW-DF2": 6.7, "RPBE": null, "ωB97M-V on a cluster": 3.2}, "spread_in_decades": 3.5}, {"celsius": 600, "log10_per_second": {"r²SCAN+rVV10": null, "HSE06-D3(BJ)": 7.7, "rev-vdW-DF2": null, "RPBE": null, "ωB97M-V on a cluster": null}}]}, {"of": "Backwards from the path's end over saddle 1. In RPBE another of the path's rises is larger, so there the step can be slower than this.", "rates": [{"celsius": 25, "log10_per_second": {"r²SCAN+rVV10": -5.4, "HSE06-D3(BJ)": -6.3, "rev-vdW-DF2": -3.2, "RPBE": 7.8, "ωB97M-V on a cluster": -9.9}, "spread_in_decades": 6.7}, {"celsius": 250, "log10_per_second": {"r²SCAN+rVV10": 2.6, "HSE06-D3(BJ)": 2.1, "rev-vdW-DF2": 3.8, "RPBE": 10.1, "ωB97M-V on a cluster": 0.0}, "spread_in_decades": 3.8}, {"celsius": 600, "log10_per_second": {"r²SCAN+rVV10": 6.8, "HSE06-D3(BJ)": 6.5, "rev-vdW-DF2": 7.6, "RPBE": 11.3, "ωB97M-V on a cluster": 5.3}, "spread_in_decades": 2.3}]}]}, "notes": ["Where two minima follow each other on the path, the saddle between them wasn't located. They can differ in conformation or in bonding.", "A separate search over sites and conformers found no product of this equation alone that lies more than 0.05 eV below this path's."], "states": {"about": "All of these are r²SCAN+rVV10's, unless a key names another method. An atom's number is its place in the cell, and a bonded neighbour is any atom within about 1.3 times the sum of the covalent radii, which at a saddle can be a mere contact. Energies count from the surface before the step, with any arriving gas far away. An imaginary wavenumber is from DFT's curvature along a direction that the optimiser's model gave, so its size is roughly a lower limit. A slab's gap and edges are those of the whole thin slab at its k-points, surface states and underside included, so they aren't the material's own. Those points omit Γ, so they can overstate even the slab's gap, and serve only to compare states. Where a molecule has no bound empty level, its LUMO is a state of its box. The dipole is the whole cell's, and is positive where its positive end is on top. Bader's charges are left out where their basins were doubtful, and on a slab with covalent bonds between like atoms, where their signs can mislead. Hirshfeld's are on another scale, and are usually several times smaller. ", "in_order": [{"state": "the surface before the step", "is": "a minimum", "lengths_Å": {"Si49–Si52": 2.42}, "bonded_neighbours_Å": {"Si49": "Cl73 2.06, Si41 2.35, Si48 2.35, Si52 2.42", "Si52": "Cl76 2.06, Si44 2.35, Si43 2.35, Si49 2.42"}, "hirshfeld_charges_e": {"Si49": 0.1, "Si52": 0.1}, "gap_eV": {"r²SCAN+rVV10": 1.51, "HSE06-D3(BJ)": 1.95}, "band_edges_from_the_vacuum_eV": {"r²SCAN+rVV10": {"highest_filled": -6.21, "lowest_empty": -4.71}, "HSE06-D3(BJ)": {"highest_filled": -6.55, "lowest_empty": -4.6}}, "dipole_e_Å": -0.65}, {"state": "the arriving gas", "is": "a molecule of Br₂", "lengths_Å": {"Br81–Br82": 2.29}, "bonded_neighbours_Å": {"Br81": "Br82 2.29", "Br82": "Br81 2.29"}, "hirshfeld_charges_e": {"Br81": 0.0, "Br82": 0.0}, "homo_lumo_gap_eV": {"r²SCAN+rVV10": 2.64, "HSE06-D3(BJ)": 3.7}}, {"state": "the path's start", "is": "a minimum", "energy_eV": -0.21, "lengths_Å": {"Si49–Br81": 5.03, "Si52–Br82": 6.78, "Br81–Br82": 2.29, "Si49–Si52": 2.42}, "bonded_neighbours_Å": {"Si49": "Cl73 2.06, Si41 2.36, Si48 2.36, Si52 2.42", "Si52": "Cl76 2.06, Si44 2.36, Si43 2.36, Si49 2.42", "Br81": "Br82 2.29", "Br82": "Br81 2.29"}, "hirshfeld_charges_e": {"Si49": 0.1, "Si52": 0.1, "Br81": 0.0, "Br82": 0.0}, "gap_eV": {"r²SCAN+rVV10": 1.51, "HSE06-D3(BJ)": 1.95}, "dipole_e_Å": -0.68}, {"state": "saddle 1", "is": "a saddle", "energy_eV": 0.48, "lengths_Å": {"Si49–Br81": 2.97, "Si52–Br82": 5.2, "Br81–Br82": 2.36, "Si49–Si52": 2.62}, "angles_deg": {"Br82–Br81–Si49": 154, "Si52–Si49–Br81": 64, "Br81–Br82–Si52": 15, "Si49–Si52–Br82": 75}, "bonded_neighbours_Å": {"Si49": "Cl73 2.07, Si48 2.36, Si41 2.36, Si52 2.62", "Si52": "Cl76 2.07, Si43 2.36, Si44 2.36, Si49 2.62", "Br81": "Br82 2.36", "Br82": "Br81 2.36"}, "hirshfeld_charges_e": {"Si49": 0.1, "Si52": 0.1, "Br81": 0.03, "Br82": -0.04}, "gap_eV": {"r²SCAN+rVV10": 1.16, "HSE06-D3(BJ)": 1.68}, "dipole_e_Å": -0.68}, {"state": "intermediate 1", "is": "a minimum", "energy_eV": -0.07, "lengths_Å": {"Si49–Br81": 2.35, "Si52–Br82": 5.15, "Br81–Br82": 2.75, "Si49–Si52": 3.42}, "other_bonds_since_the_reactants": "Si52–Br81 formed"}, {"state": "intermediate 2", "is": "a minimum", "energy_eV": -0.07, "lengths_Å": {"Si49–Br81": 2.45, "Si52–Br82": 4.04, "Br81–Br82": 2.75, "Si49–Si52": 3.42}, "other_bonds_since_the_reactants": "Si52–Br81 formed"}, {"state": "saddle 2", "is": "a saddle", "energy_eV": 0.17, "lengths_Å": {"Si49–Br81": 2.41, "Si52–Br82": 3.38, "Br81–Br82": 2.92, "Si49–Si52": 3.67}, "angles_deg": {"Br82–Br81–Si49": 163, "Si52–Si49–Br81": 39, "Br81–Br82–Si52": 43, "Si49–Si52–Br82": 97}, "bonded_neighbours_Å": {"Si49": "Cl73 2.04, Si48 2.32, Si41 2.34, Br81 2.41", "Si52": "Cl76 2.03, Si43 2.33, Si44 2.36, Br81 2.34", "Br81": "Si52 2.34, Si49 2.41", "Br82": "none"}, "hirshfeld_charges_e": {"Si49": 0.13, "Si52": 0.17, "Br81": 0.15, "Br82": -0.41}, "gap_eV": {"r²SCAN+rVV10": 0.83, "HSE06-D3(BJ)": 1.33}, "dipole_e_Å": -1.14}, {"state": "the path's end", "is": "a minimum", "energy_eV": -0.62, "lengths_Å": {"Si49–Br81": 2.3, "Si52–Br82": 2.31, "Br81–Br82": 3.21, "Si49–Si52": 4.05}, "bonded_neighbours_Å": {"Si49": "Cl73 2.03, Br81 2.30, Si48 2.31, Si41 2.34", "Si52": "Cl76 2.16, Br82 2.31, Br81 2.62, Si43 2.40, Si44 2.44", "Br81": "Si49 2.30, Si52 2.62", "Br82": "Si52 2.31"}, "hirshfeld_charges_e": {"Si49": 0.16, "Si52": 0.17, "Br81": 0.07, "Br82": -0.12}, "gap_eV": {"r²SCAN+rVV10": 1.44, "HSE06-D3(BJ)": 1.88}, "dipole_e_Å": -0.59, "other_bonds_since_the_reactants": "Si52–Br81 formed"}]}, "structures": {"about": "Positions in Å of the reacting groups and the atoms that hold them, with the vacuum along +z. The minima and saddles are r²SCAN+rVV10's. The slab is periodic in its plane, so two bonded atoms may be printed a cell apart.", "the path's start": "Si41 4.15 6.73 13.72; Si43 4.01 1.43 13.72; Si44 6.73 4.15 13.72; Si48 1.43 4.01 13.72; Si49 3.22 4.93 14.93; Si52 4.93 3.22 14.93; Cl73 2.72 5.43 16.86; Cl76 5.44 2.72 16.86; Br81 5.45 5.39 19.42; Br82 6.89 6.98 20.23", "saddle 1": "Si41 4.16 6.73 13.77; Si43 3.96 1.45 13.66; Si44 6.72 4.16 13.77; Si48 1.45 3.96 13.66; Si49 3.12 4.98 14.98; Si52 4.97 3.12 14.98; Cl73 1.88 5.75 16.45; Cl76 5.73 1.91 16.47; Br81 4.97 5.00 17.30; Br82 5.72 5.73 19.42", "saddle 2": "Si41 4.15 6.75 13.71; Si43 3.93 1.43 13.63; Si44 6.85 4.09 13.85; Si48 1.36 3.99 13.64; Si49 2.81 5.27 14.92; Si52 5.38 2.64 15.00; Cl73 1.77 6.23 16.39; Cl76 5.83 0.95 16.04; Br81 4.25 4.09 16.45; Br82 6.52 3.31 18.11", "the path's end": "Si41 4.18 6.73 13.68; Si43 3.99 1.46 13.76; Si44 6.79 4.03 13.87; Si48 1.32 4.01 13.59; Si49 2.72 5.34 14.86; Si52 5.55 2.47 15.29; Cl73 1.67 6.48 16.18; Cl76 5.60 0.42 15.97; Br81 3.69 3.94 16.41; Br82 6.68 3.08 17.20"}, "notes_on_the_results": {"doubts": ["In the path's end Br81 bridges Si49 and Si52, which the equation doesn't show."]}, "run_times": ["search for the step's paths with the learned potential PET-MAD and D3(BJ) (82 atoms): 1,502 s on 16 vCPUs (AMD EPYC).", "starts for a second search with the learned potential PET-MAD and D3(BJ) (82 atoms): 173 s on 8 vCPUs (AMD EPYC).", "searches for saddles and their ends with a learned potential, and not DFT (82 atoms): 291 s on one shared H100.", "single points on a second search's paths with the learned potential PET-MAD and D3(BJ) (82 atoms): 40 s on 4 vCPUs (AMD EPYC).", "search for the lowest product with the learned potential PET-MAD and D3(BJ) (82 atoms): 279 s on 16 vCPUs (AMD EPYC).", "first guesses at the step's saddles with the learned potential PET-MAD and D3(BJ) (82 atoms): 192 s on 16 vCPUs (AMD EPYC).", "relaxations with a learned potential, and not DFT (82 atoms): 31 s on one shared H100.", "checks of the proposed structures with the learned potential PET-MAD and D3(BJ) (82 atoms): 26 s on 8 vCPUs (AMD EPYC).", "single points of a molecule or a capped cluster in HSE06-D3(BJ), ωB97M-V, r²SCAN+rVV10, in a triple-zeta basis, in PySCF, 5 runs (23 to 25 atoms): 258 to 586 s each on 16 vCPUs (AMD EPYC, Intel Xeon).", "single points of a molecule or a capped cluster in HSE06-D3(BJ), ωB97M-V, r²SCAN+rVV10, in a triple-zeta basis, in PySCF (2 atoms): 13 s on 8 vCPUs (Intel Xeon)."]}